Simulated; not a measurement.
{"formula": "Mn3W(PO4)6", "space_group": "R3", "property": "magnetic ordering temperature, exchange couplings and magnons", "method": {"name": "r²SCAN+U (U = 1.7 eV on Mn and 3 eV on W) fit to collinear orders' energies, with a classical Monte Carlo", "program": "The DFT code and UppASD 6.0.2", "known_error": "On oxides and fluorides with a U it was mostly too low, and came within a quarter of the measured ordering temperature for 7 of 9 in our first test but only 1 of 11 in a second, where it gave 0.1 to 2 times the measured one, and it was far too high for a ferromagnetic iodide."}, "notes": ["The couplings are from the energies of collinear orders, with the relaxed crystal held. 20 runs were made, in cells of up to 68 atoms. The k-meshes have 12 to 27 points.", "In a ferrimagnet the Curie–Weiss temperature describes only the susceptibility far above the transition, and says little about the transition itself.", "The Curie–Weiss temperature is much rougher than an ordering temperature, and can have the wrong sign where couplings compete.", "A coupling's neighbours are the number of such pairs that an atom of its first site has, on average.", "With the same couplings, quantum spins S would have mean-field and Curie–Weiss temperatures (S + 1)/S times as large as these classical ones.", "With a U the couplings and magnons may still be too strong. Classical spins order too low, which can hide that in the temperature.", "An element's sites are numbered as they come in the structure.", "The values leave out spin–orbit coupling.", "The remaining notes are on the crystal's structure and ground state.", "In our tests on oxides, the gap in r²SCAN with a U missed measured ones by 0.5 eV on average, and was about as often too wide as too narrow.", "r²SCAN+U can choose the wrong magnetic order, or give one to a crystal that really has none."], "values": {"curie_temperature_K": 28, "mean_field_temperature_K": 43, "curie_weiss_temperature_K": 7.2, "model_keeps_the_order": true, "magnon_bandwidth_meV": 14, "spin_wave_stiffness_meV_Å2": 75, "exchange_stiffness_pJ_per_m": 0.22, "mean_spins_with_what_they_induce_μB": {"Mn1": 3.0, "Mn2": 3.0, "Mn3": 3.0}, "chief_couplings": [{"pair": "Mn1–Mn2", "distance_Å": 4.59, "neighbours": 1, "spins": "opposed", "J_meV": -4.2}, {"pair": "Mn1–Mn2", "distance_Å": 5.39, "neighbours": 3, "spins": "opposed", "J_meV": 0.5}, {"pair": "Mn2–Mn3", "distance_Å": 4.79, "neighbours": 3, "spins": "opposed", "J_meV": -1.31}, {"pair": "Mn2–Mn3", "distance_Å": 9.31, "neighbours": 3, "spins": "opposed", "J_meV": 0.05}, {"pair": "Mn1–Mn3", "distance_Å": 5.83, "neighbours": 3, "spins": "parallel", "J_meV": 2.23}, {"pair": "Mn1–Mn3", "distance_Å": 6.04, "neighbours": 3, "spins": "parallel", "J_meV": 0.86}, {"pair": "Mn3–Mn3", "distance_Å": 8.17, "neighbours": 6, "spins": "parallel", "J_meV": -0.02}, {"pair": "Mn3–Mn3", "distance_Å": 8.61, "neighbours": 6, "spins": "parallel", "J_meV": 0.02}]}, "structure": {"cell": {"a": 8.169, "c": 21.619}, "sites": [["Mn", "3a", 0, 0, 0], ["Mn", "3a", 0, 0, 0.2124], ["Mn", "3a", 0, 0, 0.5078], ["W", "3a", 0, 0, 0.7193], ["P", "9b", 0.0037, 0.291, 0.6057], ["P", "9b", 0.0099, 0.7302, 0.1107], ["O", "9b", 0.0125, 0.817, 0.0485], ["O", "9b", 0.0267, 0.1933, 0.947], ["O", "9b", 0.0845, 0.2202, 0.2617], ["O", "9b", 0.0854, 0.218, 0.556], ["O", "9b", 0.1468, 0.4766, 0.3342], ["O", "9b", 0.1527, 0.6815, 0.436], ["O", "9b", 0.1999, 0.7469, 0.8292], ["O", "9b", 0.2034, 0.7558, 0.1234]], "relaxed_in": "r²SCAN+U (U = 1.7 eV on Mn and 3 eV on W)", "starting_structure": "a calculated one from the Alexandria database"}, "ground_state": {"method": "r²SCAN+U", "program": "dft", "energy_above_hull_meV_per_atom": 10, "magnetic_order": "ferrimagnetic"}, "notes_on_the_results": {"notes": ["They are fitted to E = −Σ J e·e over pairs of unit vectors, so a positive J favours parallel spins. There are 13 couplings, out to 9.3 Å, which take in those of longer bonds. Of the couplings, 5 are too small to tell from none, and taken as none. The fit misses the energies by 0.01 meV per spin, where those energies span 9.9 meV per spin.", "All of one atom's couplings add up to: Mn1 +11.9, Mn2 +6.46, Mn3 +13.1 meV. In such a sum each counts as positive where it favours this order. In the model, parallel spins lie 4.3 meV per spin above this order, with the structure held.", "In the model this order is stable against every small turn, so no spiral, canting or other order lies lower.", "The magnons are from linear spin-wave theory without anisotropy. Their stiffness is the geometric mean of three principal values that run from 61 to 84 meV Å²."]}, "run_times": {"this_property": ["r²SCAN+U single point, 20 runs (spin-polarised): from 13 s (34 atoms, 3×3×3 k-mesh) to 67 s (68 atoms, 12 k-points) on 16 vCPUs (AMD EPYC), summing to 11 min.", "UppASD, classical Heisenberg Monte Carlo temperature scan with the model's ground state and spin waves (3 spins and 22 couplings per cell, supercells of some thousands of spins): 26 s on 16 vCPUs (AMD EPYC).", "Together these used 3.1 vCPU-hours."]}}